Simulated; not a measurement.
{"formula": "Ag2Mo2O7", "space_group": "P2_1/c", "property": "spin–orbit splittings at the band edges", "method": {"name": "r²SCAN with spin–orbit coupling", "program": "dft", "known_error": "In our tests on 11 semiconductors with no atom heavier than tellurium, r²SCAN's split-off energies were typically 5% under the measured ones (in Carrier and Wei, arXiv:cond-mat/0403409), while its gaps are usually too narrow, and its spin splittings have had only one test against measurement (Sakano et al., arXiv:1205.3005)."}, "notes": ["The bands, and so the gap, were made self-consistent with spin–orbit coupling, with no atom moved.", "The crystal has an inversion, which with time reversal keeps every level twofold, so no band's spins are split.", "Coordinates of k are in the reciprocal axes of the conventional cell.", "The remaining notes are on the crystal's structure and ground state.", "r²SCAN puts Cu's and Ag's filled d levels too high, so such a compound's gap is typically 0.8 to 1.5 eV too narrow, and can close."], "values": {"r²SCAN_gap_without_the_coupling_eV": 2.14, "r²SCAN_gap_with_the_coupling_eV": 2.08, "valence_top_at": "near k = (0.54, 0, −0.29)", "conduction_bottom_at": "zone-boundary point k = (0.5, 0.5, −0.5)", "valence_spin_splitting_meV": 0, "valence_spin_splitting_coefficient_α_eV_Å": 0, "conduction_spin_splitting_meV": 0, "conduction_spin_splitting_coefficient_α_eV_Å": 0}, "measured": ["Measured on Ag2Mo2O7 (P-1): band gap 2.63 eV (diffuse reflectance)."], "structure": {"cell": {"a": 6.1, "b": 13.152, "c": 7.904, "beta": 110.77}, "sites": [["Ag", "4e", 0.0374, 0.0931, 0.4046], ["Ag", "4e", 0.4245, 0.7284, 0.9721], ["Mo", "4e", 0.021, 0.1234, 0.8993], ["Mo", "4e", 0.4728, 0.0058, 0.1996], ["O", "4e", 0.0643, 0.6237, 0.8369], ["O", "4e", 0.1513, 0.0432, 0.1544], ["O", "4e", 0.1699, 0.2373, 0.9694], ["O", "4e", 0.2545, 0.6386, 0.5684], ["O", "4e", 0.3217, 0.0448, 0.9158], ["O", "4e", 0.3908, 0.6224, 0.2265], ["O", "4e", 0.439, 0.0705, 0.6089]], "relaxed_in": "r²SCAN", "starting_structure": "a calculated one from the Materials Project"}, "ground_state": {"method": "r²SCAN", "program": "dft", "energy_above_hull_meV_per_atom": 0, "magnetic_order": "none"}, "notes_on_the_results": {"notes": ["Without the coupling, neither edge is a threefold level that lies clear of the other bands, so no split-off energy is given."]}, "run_times": {"this_property": ["r²SCAN+SOC single point with band energies (44 atoms, 20 k-points, with a search for the band edges over many further k-points): 51 s on 16 vCPUs (AMD EPYC)."]}}